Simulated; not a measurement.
{"material": "Mo₂C on SiGe(001)", "family": "metallic compounds on silicon and germanium", "design": {"semiconductor": "SiGe", "face": "(001)", "contact": "Mo2C"}, "name": "Mo₂C on SiGe(001)", "semiconductor": "SiGe", "semiconductor_face": "(001)", "contact": "Mo2C", "contact_structure": "ζ-Fe₂N type", "contact_space_group": "Pbcn", "spin": "none, so any magnetic order is left out", "terminating_element": null, "segregated_element": null, "method": "Periodic cells of alternating semiconductor and contact, each with two interfaces and its own orientation of the contact, which takes the strain. The learned potential PET-MAD chose each cell's endings and arrangement. Our DFT code then relaxed all but the semiconductor's middle in r²SCAN (PAW, 480 eV). A barrier joins r²SCAN's Fermi level to the bulk's HSE06 band edges through the electrostatic potential in that middle, with spin–orbit coupling in the valence edge. It and the interface energy are means of the cell's two interfaces. The interface energy is against the bulk semiconductor and the strained contact, whose strain energy is the learned potential's, at the chemical potentials given, which are in the middle of any range that is left free, and against the pure element for any added atoms. That with no reservoir has each cell at the potentials that favour it least, of those that the two crystals allow. A relaxation has settled once its forces are under 0.12 eV/Å and the next step promises under 0.03 eV, or once they are under 0.35 eV/Å and two steps have gained under 0.03 eV.", "check_against_measurements": {"summary": "This method failed its comparison with measurements on such contacts. Against published barriers of 12 compound contacts on Si and Ge, half of them sputtered nitrides and most with one reading, it was 0.30 eV off (root mean square). The difference between two contacts was 0.36 eV off, which is worse than the 0.26 eV of predicting none, and had the right sign in only 7 of 18 pairs that differ by 0.2 eV or more. Three of the nitrides, including the worst miss, had an amorphous layer at the interface, which the calculation lacks, but it fails without them too. SiGe and interface energies are unchecked. So these values are this method's, and aren't known to be a real contact's.", "properties": {}}, "notes": ["with one cell, the barrier is that of the arrangement found, and another search could give a different one", "every interface is clean and at 0 K; the search lets the outer 3 to 4 Å of each crystal mix, which for a reactive metal can take up most or all of the contact, as that may be only 11 Å thick", "the search is short and can miss the lowest arrangement, and the barriers have no image lowering or band bending", "the k-mesh is shifted to leave out the zone's centre, so states at a band's very edge aren't sampled; a negative barrier means that the Fermi level lies in the band, and its size is rough", "VASP supplied the band edges' small steps from the k-mesh to the true extrema, and the spin–orbit shift", "SiGe is an ordered crystal, which stands for the alloy with equal parts"], "electron_barrier_eV": 0.66, "hole_barrier_eV": 0.37, "hse06_band_gap_eV": 1.03, "interface_energy_J_per_m2": 1.6, "interface_energy_with_no_reservoir_J_per_m2": 1.7, "values_are": "means over the cells", "cells_without_a_result": 0, "barrier_standard_error_eV": 0.14, "barrier_standard_error_is": "from the 0.14 eV by which such a contact's cells usually scatter", "chemical_potentials_against_the_elements_eV": {"Si": 0.01, "Ge": 0.01, "Mo": -0.13, "C": -0.26}, "cells": [{"contact_face": "(011)", "contact_strains_percent": [0.7, -5.6], "area_angstrom2": 107.6, "formula": "C41Ge56Mo92Si63", "electron_barrier_eV": 0.66, "hole_barrier_eV": 0.37, "interface_energy_J_per_m2": 1.6, "rough_electron_barriers_at_the_semiconductors_upper_and_lower_faces_from_the_field_in_its_middle_eV": [0.61, 0.72], "depth_of_the_deepest_atom_whose_bonding_differs_from_the_bulks_angstrom": 4.0, "k_mesh": [4, 2, 1], "largest_force_eV_per_angstrom": 0.053, "relaxation_settled": true, "thickest_mixed_layer_angstrom": 0.3, "contact_atoms": 133, "contact_atoms_over_3.6_angstrom_from_the_semiconductors": 84, "structure_from_the_learned_potential": {"lattice_angstrom": [[3.921, 7.841, 0.0], [-11.762, 3.921, 0.0], [-6.18, -0.888, 38.422]], "species": ["Mo", "Mo", "Mo", "C", "C", "C", "Mo", "Mo", "Mo", "Mo", "Mo", "Mo", "C", "C", "C", "Mo", "Mo", "Mo", "Mo", "Mo", "Mo", "C", "C", "C", "Mo", "Mo", "Mo", "Mo", "Mo", "Mo", "Si", "Mo", "Si", "Si", "Si", "Si", "Si", "Si", "Si", "Ge", "Ge", "Ge", "Ge", "Ge", "Ge", "Ge", "Si", "Si", "Si", "Si", "Si", "Si", "Si", "Ge", "Ge", "Ge", "Ge", "Ge", "Ge", "Ge", "Si", "Si", "Si", "Si", "Si", "Si", "Si", "Ge", "Ge", "Ge", "Ge", "Ge", "Ge", "Ge", "Si", "Si", "Si", "Si", "Si", "Si", "Si", "Ge", "Ge", "Ge", "Ge", "Ge", "Ge", "Ge", "Si", "Si", "Si", "Si", "Si", "Si", "Si", "Ge", "Ge", "Ge", "Ge", "Ge", "Ge", "Ge", "Si", "Si", "Si", "Si", "Si", "Si", "Si", "Ge", "Ge", "Ge", "Ge", "Ge", "Ge", "Ge", "Si", "Si", "Si", "Si", "Si", "Si", "Si", "Ge", "Ge", "Ge", "Ge", "Ge", "Ge", "Ge", "Si", "Si", "Si", "Si", "Si", "Si", "Si", "Ge", "Ge", "Ge", "Ge", "Ge", "Ge", "Ge", "Si", "Si", "Si", "Mo", "Si", "Si", "Si", "Mo", "Mo", "Mo", "Mo", "Mo", "Mo", "C", "C", "Mo", "Mo", "Mo", "Mo", "Mo", "Mo", "C", "C", "C", "Mo", "Mo", "Mo", "Mo", "Mo", "Mo", "C", "C", "C", "Mo", "Mo", "Mo", "Mo", "Mo", "Mo", "C", "C", "C", "Mo", "Mo", "Mo", "Mo", "Mo", "Mo", "C", "C", "C", "Mo", "Mo", "Mo", "Mo", "Mo", "Mo", "C", "C", "C", "Mo", "Mo", "Mo", "Mo", "Mo", "Mo", "C", "C", "C", "Mo", "Mo", "Mo", "Mo", "Mo", "Mo", "C", "C", "C", "Mo", "Mo", "Mo", "Mo", "Mo", "Mo", "C", "C", "C", "Mo", "Mo", "Mo", "Mo", "Mo", "Mo", "C", "C", "C", "Mo", "Mo", "Mo", "Mo", "Mo", "Mo", "C", "C", "C", "Mo", "Mo", "Mo"], "cartesian_positions_angstrom": [[-10.795, 5.255, -15.806], [-4.282, 9.205, -15.758], [-1.679, 5.26, -15.783], [-0.845, 7.104, -15.565], [-9.979, 7.096, -15.554], [-7.401, 3.218, -15.438], [-9.214, 8.953, -15.158], [-0.045, 8.938, -15.141], [-6.57, 5.054, -15.096], [-6.589, 7.827, -14.878], [2.564, 7.773, -14.856], [-4.003, 3.883, -14.812], [-0.626, 1.822, -14.509], [-5.911, 9.711, -14.448], [-3.254, 5.773, -14.448], [-2.492, 7.68, -14.328], [0.152, 3.697, -14.306], [-9.026, 3.72, -14.137], [0.243, 6.36, -13.916], [-8.855, 6.394, -13.892], [-6.292, 2.474, -13.76], [-6.813, 6.218, -13.435], [-4.282, 2.225, -13.356], [2.196, 6.21, -13.344], [-2.222, 2.346, -13.231], [-4.763, 6.273, -13.064], [-7.513, 10.057, -13.071], [-4.768, 9.024, -12.842], [-2.045, 5.159, -12.855], [0.421, 1.152, -12.839], [2.006, 4.422, -12.596], [-0.471, 8.188, -12.285], [2.116, 7.83, -12.253], [-6.944, 7.582, -12.098], [-4.162, 3.78, -12.04], [-7.545, 3.782, -11.956], [-0.179, 3.784, -11.78], [-2.872, 7.725, -11.765], [-9.876, 3.442, -11.61], [-0.165, 6.149, -10.585], [-7.709, 5.856, -10.494], [-7.801, 9.579, -10.481], [-3.867, 5.821, -10.476], [-3.927, 9.682, -10.389], [0.066, 1.839, -10.359], [-3.965, 2.001, -10.318], [1.893, 5.895, -9.212], [-9.694, 5.901, -9.055], [-5.826, 5.857, -9.025], [-5.902, 9.801, -9.011], [-1.962, 5.869, -9.01], [-1.94, 1.978, -9.028], [-5.905, 1.982, -8.951], [1.967, 3.969, -7.705], [1.942, 7.814, -7.699], [-9.794, 3.942, -7.635], [-5.872, 7.826, -7.626], [-1.986, 7.832, -7.61], [-1.933, 3.914, -7.618], [-5.893, 3.938, -7.587], [-0.02, -0.0, -6.267], [0.033, 3.926, -6.252], [-7.857, 3.926, -6.223], [-7.855, 7.85, -6.262], [0.003, 7.834, -6.257], [-3.907, 3.918, -6.238], [-3.933, 7.84, -6.224], [0.0, 1.96, -4.852], [0.0, 5.881, -4.852], [-7.841, 5.881, -4.852], [-7.841, 9.802, -4.852], [-3.921, 1.96, -4.852], [-3.921, 5.881, -4.852], [-3.921, 9.802, -4.852], [-5.881, 9.802, -3.465], [-9.802, 5.881, -3.465], [-5.881, 1.96, -3.465], [-5.881, 5.881, -3.465], [1.96, 5.881, -3.465], [-1.96, 1.96, -3.465], [-1.96, 5.881, -3.465], [-9.802, 3.921, -2.079], [1.96, 3.921, -2.079], [-5.881, 3.921, -2.079], [-5.881, 7.841, -2.079], [1.96, 7.841, -2.079], [-1.96, 3.921, -2.079], [-1.96, 7.841, -2.079], [-3.921, 7.841, -0.693], [-7.841, 3.921, -0.693], [0.0, 7.841, -0.693], [-3.921, 3.921, -0.693], [-7.841, 7.841, -0.693], [0.0, 0.0, -0.693], [0.0, 3.921, -0.693], [-3.921, 9.802, 0.693], [-7.841, 5.881, 0.693], [-3.921, 1.96, 0.693], [-3.921, 5.881, 0.693], [-7.841, 9.802, 0.693], [0.0, 1.96, 0.693], [0.0, 5.881, 0.693], [-1.96, 5.881, 2.079], [-5.881, 1.96, 2.079], [1.96, 5.881, 2.079], [-1.96, 1.96, 2.079], [-5.881, 5.881, 2.079], [-5.881, 9.802, 2.079], [-9.802, 5.881, 2.079], [-1.96, 7.841, 3.465], [-5.881, 3.921, 3.465], [1.96, 7.841, 3.465], [-1.96, 3.921, 3.465], [-5.881, 7.841, 3.465], [-9.802, 3.921, 3.465], [1.96, 3.921, 3.465], [0.0, 3.921, 4.852], [0.0, 7.841, 4.852], [-7.841, 7.841, 4.852], [0.0, 0.0, 4.852], [-3.921, 3.921, 4.852], [-3.921, 7.841, 4.852], [-7.841, 3.921, 4.852], [-0.003, 5.86, 6.173], [-3.834, 1.922, 6.168], [-7.84, 9.805, 6.269], [0.027, 1.957, 6.303], [-4.011, 5.93, 6.254], [-3.978, 9.796, 6.269], [-7.816, 5.893, 6.294], [-1.895, 9.744, 7.466], [-1.979, 5.884, 7.496], [1.901, 5.852, 7.586], [-9.755, 5.92, 7.71], [-1.955, 1.971, 7.721], [-5.921, 9.847, 7.782], [-5.91, 5.948, 7.831], [-5.092, 3.806, 8.647], [-1.715, 7.804, 8.875], [-2.587, 4.025, 8.865], [1.801, 7.77, 9.023], [1.765, 3.974, 9.077], [-9.502, 4.011, 9.15], [-5.98, 8.036, 9.472], [-7.84, 11.136, 9.987], [-0.573, 3.119, 10.031], [-3.717, 6.884, 10.054], [-5.834, 5.486, 10.532], [-6.213, 2.885, 10.648], [0.219, 6.792, 10.654], [-8.413, 9.07, 10.924], [-4.346, 9.163, 11.214], [-1.848, 5.115, 11.206], [-10.932, 5.291, 11.217], [-1.826, 8.101, 11.435], [-8.297, 4.153, 11.442], [0.985, 4.463, 11.525], [-7.471, 5.991, 11.652], [-4.824, 2.059, 11.715], [2.367, 7.589, 12.032], [-4.122, 3.901, 12.089], [-6.65, 7.802, 12.083], [-6.729, 10.655, 12.486], [-1.376, 2.822, 12.48], [-4.093, 6.735, 12.551], [0.689, 2.718, 12.759], [-2.029, 6.54, 12.789], [-4.643, 10.476, 12.784], [-9.016, 6.404, 13.042], [-6.482, 2.489, 13.223], [0.015, 6.427, 13.216], [-3.805, 1.352, 13.397], [-6.392, 5.234, 13.438], [-8.991, 9.176, 13.501], [-1.739, 1.125, 13.631], [-4.339, 5.062, 13.79], [-6.92, 9.026, 13.791], [0.337, 1.024, 14.035], [-4.86, 8.898, 14.12], [-2.262, 4.959, 14.135], [-2.206, 7.726, 14.558], [-8.756, 3.846, 14.485], [0.42, 3.818, 14.496], [-7.973, 5.697, 14.771], [1.175, 5.675, 14.829], [-1.405, 9.569, 14.819], [-7.169, 7.522, 15.189], [1.978, 7.522, 15.132], [-4.547, 3.579, 15.192], [-4.576, 6.365, 15.452], [-7.182, 10.308, 15.439], [-1.949, 2.421, 15.383], [-3.794, 8.215, 15.856], [-10.346, 4.328, 15.805], [-1.177, 4.268, 15.835], [-9.546, 6.17, 16.088], [-0.406, 6.14, 16.124], [-3.01, 10.075, 16.116], [-6.876, 5.018, 16.498], [2.284, 5.023, 16.516], [-0.318, 8.924, 16.515], [-7.412, 8.797, 16.85], [-2.176, 0.938, 16.824], [-4.806, 4.856, 16.85], [-5.353, 8.66, 17.196], [-0.125, 0.815, 17.187], [-2.735, 4.719, 17.187], [-9.221, 3.572, 17.475], [-0.063, 3.546, 17.493], [-2.673, 7.472, 17.51], [-9.756, 7.348, 17.834], [-0.599, 7.343, 17.846], [-7.153, 3.435, 17.832], [-7.686, 7.201, 18.168], [1.475, 7.204, 18.181], [-5.075, 3.272, 18.176], [-5.01, 6.055, 18.571], [-7.624, 9.977, 18.589], [-2.392, 2.126, 18.572], [-10.767, 3.998, 18.841], [-1.618, 3.986, 18.842], [-4.242, 7.921, 18.847], [-9.989, 5.846, 19.244], [-0.828, 5.832, 19.245], [-3.455, 9.768, 19.238], [-7.383, 4.691, 19.489], [1.768, 4.694, 19.497], [-0.839, 8.607, 19.496], [-6.596, 6.537, 19.887], [2.559, 6.526, 19.921], [-3.97, 2.604, 19.895], [-0.585, 0.548, 20.161], [-3.197, 4.465, 20.16], [-5.82, 8.399, 20.175], [-9.689, 3.333, 20.57], [-0.53, 3.325, 20.569], [-3.138, 7.247, 20.546], [1.529, 3.203, 20.914], [-1.058, 7.102, 20.895], [-7.621, 3.19, 20.903], [-8.168, 6.988, 21.232], [1.007, 6.97, 21.28], [-5.551, 3.049, 21.22], [-8.105, 9.705, 21.603], [-2.84, 1.858, 21.558], [-5.459, 5.788, 21.525], [-0.781, 1.732, 21.897], [-3.399, 5.668, 21.872], [-6.047, 9.611, 21.912], [-10.487, 5.529, 22.238], [-1.341, 5.53, 22.233], [-3.978, 9.44, 22.247]]}, "structure_relaxed_in_r2scan": {"lattice_angstrom": [[3.921, 7.841, 0.0], [-11.762, 3.921, 0.0], [-6.264, -0.794, 38.387]], "species": ["Mo", "Mo", "Mo", "C", "C", "C", "Mo", "Mo", "Mo", "Mo", "Mo", "Mo", "C", "C", "C", "Mo", "Mo", "Mo", "Mo", "Mo", "Mo", "C", "C", "C", "Mo", "Mo", "Mo", "Mo", "Mo", "Mo", "Si", "Mo", "Si", "Si", "Si", "Si", "Si", "Si", "Si", "Ge", "Ge", "Ge", "Ge", "Ge", "Ge", "Ge", "Si", "Si", "Si", "Si", "Si", "Si", "Si", "Ge", "Ge", "Ge", "Ge", "Ge", "Ge", "Ge", "Si", "Si", "Si", "Si", "Si", "Si", "Si", "Ge", "Ge", "Ge", "Ge", "Ge", "Ge", "Ge", "Si", "Si", "Si", "Si", "Si", "Si", "Si", "Ge", "Ge", "Ge", "Ge", "Ge", "Ge", "Ge", "Si", "Si", "Si", "Si", "Si", "Si", "Si", "Ge", "Ge", "Ge", "Ge", "Ge", "Ge", "Ge", "Si", "Si", "Si", "Si", "Si", "Si", "Si", "Ge", "Ge", "Ge", "Ge", "Ge", "Ge", "Ge", "Si", "Si", "Si", "Si", "Si", "Si", "Si", "Ge", "Ge", "Ge", "Ge", "Ge", "Ge", "Ge", "Si", "Si", "Si", "Si", "Si", "Si", "Si", "Ge", "Ge", "Ge", "Ge", "Ge", "Ge", "Ge", "Si", "Si", "Si", "Mo", "Si", "Si", "Si", "Mo", "Mo", "Mo", "Mo", "Mo", "Mo", "C", "C", "Mo", "Mo", "Mo", "Mo", "Mo", "Mo", "C", "C", "C", "Mo", "Mo", "Mo", "Mo", "Mo", "Mo", "C", "C", "C", "Mo", "Mo", "Mo", "Mo", "Mo", "Mo", "C", "C", "C", "Mo", "Mo", "Mo", "Mo", "Mo", "Mo", "C", "C", "C", "Mo", "Mo", "Mo", "Mo", "Mo", "Mo", "C", "C", "C", "Mo", "Mo", "Mo", "Mo", "Mo", "Mo", "C", "C", "C", "Mo", "Mo", "Mo", "Mo", "Mo", "Mo", "C", "C", "C", "Mo", "Mo", "Mo", "Mo", "Mo", "Mo", "C", "C", "C", "Mo", "Mo", "Mo", "Mo", "Mo", "Mo", "C", "C", "C", "Mo", "Mo", "Mo", "Mo", "Mo", "Mo", "C", "C", "C", "Mo", "Mo", "Mo"], "cartesian_positions_angstrom": [[-10.655, 5.152, -15.781], [-4.141, 9.1, -15.7], [-1.55, 5.173, -15.775], [-0.744, 7.038, -15.576], [-9.862, 7.006, -15.559], [-7.257, 3.11, -15.498], [-9.085, 8.859, -15.113], [0.06, 8.869, -15.092], [-6.434, 4.945, -15.104], [-6.49, 7.72, -14.88], [2.669, 7.676, -14.853], [-3.88, 3.837, -14.86], [-0.461, 1.704, -14.465], [-5.817, 9.634, -14.459], [-3.157, 5.733, -14.447], [-2.379, 7.604, -14.351], [0.278, 3.61, -14.308], [-8.902, 3.646, -14.251], [0.361, 6.295, -13.965], [-8.763, 6.331, -13.892], [-6.166, 2.428, -13.755], [-6.669, 6.147, -13.375], [-4.127, 2.201, -13.372], [2.332, 6.07, -13.3], [-2.054, 2.288, -13.238], [-4.601, 6.182, -12.961], [-7.352, 10.073, -13.023], [-4.727, 8.938, -12.84], [-1.918, 5.11, -12.862], [0.55, 1.032, -12.768], [2.124, 4.287, -12.53], [-0.37, 8.168, -12.298], [2.151, 7.724, -12.26], [-6.942, 7.599, -12.1], [-4.037, 3.705, -12.056], [-7.082, 4.481, -12.45], [-0.091, 3.746, -11.762], [-2.757, 7.84, -11.815], [-9.37, 3.463, -11.761], [-0.144, 6.209, -10.559], [-7.674, 5.904, -10.418], [-7.851, 9.771, -10.474], [-3.922, 5.93, -10.461], [-4.115, 9.745, -10.38], [0.064, 1.798, -10.342], [-3.991, 2.014, -10.313], [1.86, 5.875, -9.18], [-9.704, 5.873, -9.036], [-5.831, 5.875, -8.93], [-5.982, 9.764, -8.921], [-1.964, 5.879, -9.046], [-1.962, 1.985, -9.024], [-5.99, 2.027, -9.028], [1.959, 3.943, -7.687], [1.931, 7.822, -7.684], [-9.802, 3.933, -7.606], [-5.91, 7.824, -7.544], [-2.025, 7.867, -7.659], [-1.948, 3.93, -7.627], [-5.897, 3.914, -7.571], [-0.029, 0.004, -6.256], [0.015, 3.927, -6.25], [-7.858, 3.923, -6.211], [-7.886, 7.844, -6.228], [-0.03, 7.84, -6.27], [-3.911, 3.912, -6.234], [-3.929, 7.845, -6.216], [0.0, 1.96, -4.852], [0.0, 5.881, -4.852], [-7.841, 5.881, -4.852], [-7.841, 9.802, -4.852], [-3.921, 1.96, -4.852], [-3.921, 5.881, -4.852], [-3.921, 9.802, -4.852], [-5.881, 9.802, -3.465], [-9.802, 5.881, -3.465], [-5.881, 1.96, -3.465], [-5.881, 5.881, -3.465], [1.96, 5.881, -3.465], [-1.96, 1.96, -3.465], [-1.96, 5.881, -3.465], [-9.802, 3.921, -2.079], [1.96, 3.921, -2.079], [-5.881, 3.921, -2.079], [-5.881, 7.841, -2.079], [1.96, 7.841, -2.079], [-1.96, 3.921, -2.079], [-1.96, 7.841, -2.079], [-3.921, 7.841, -0.693], [-7.841, 3.921, -0.693], [0.0, 7.841, -0.693], [-3.921, 3.921, -0.693], [-7.841, 7.841, -0.693], [0.0, 0.0, -0.693], [0.0, 3.921, -0.693], [-3.921, 9.802, 0.693], [-7.841, 5.881, 0.693], [-3.921, 1.96, 0.693], [-3.921, 5.881, 0.693], [-7.841, 9.802, 0.693], [0.0, 1.96, 0.693], [0.0, 5.881, 0.693], [-1.96, 5.881, 2.079], [-5.881, 1.96, 2.079], [1.96, 5.881, 2.079], [-1.96, 1.96, 2.079], [-5.881, 5.881, 2.079], [-5.881, 9.802, 2.079], [-9.802, 5.881, 2.079], [-1.96, 7.841, 3.465], [-5.881, 3.921, 3.465], [1.96, 7.841, 3.465], [-1.96, 3.921, 3.465], [-5.881, 7.841, 3.465], [-9.802, 3.921, 3.465], [1.96, 3.921, 3.465], [0.0, 3.921, 4.852], [0.0, 7.841, 4.852], [-7.841, 7.841, 4.852], [0.0, 0.0, 4.852], [-3.921, 3.921, 4.852], [-3.921, 7.841, 4.852], [-7.841, 3.921, 4.852], [0.001, 5.864, 6.181], [-3.837, 1.933, 6.176], [-7.84, 9.799, 6.269], [-0.003, 1.957, 6.295], [-4.0, 5.937, 6.251], [-3.997, 9.792, 6.256], [-7.837, 5.899, 6.266], [-1.918, 9.746, 7.448], [-1.973, 5.855, 7.513], [1.916, 5.861, 7.609], [-9.78, 5.906, 7.672], [-1.974, 1.989, 7.746], [-5.924, 9.809, 7.786], [-5.938, 5.986, 7.774], [-5.16, 3.848, 8.607], [-1.711, 7.813, 8.861], [-2.655, 4.037, 8.937], [1.789, 7.789, 9.068], [1.75, 3.95, 9.059], [-9.525, 3.99, 9.112], [-5.963, 7.974, 9.481], [-7.82, 11.082, 9.988], [-0.54, 3.131, 10.01], [-3.695, 6.834, 10.096], [-5.803, 5.416, 10.588], [-6.198, 2.879, 10.644], [0.243, 6.76, 10.665], [-8.352, 8.997, 10.85], [-4.321, 9.182, 11.25], [-1.804, 5.088, 11.227], [-10.898, 5.28, 11.178], [-1.824, 8.087, 11.377], [-8.331, 4.129, 11.39], [1.037, 4.429, 11.544], [-7.455, 5.929, 11.657], [-4.832, 2.031, 11.719], [2.367, 7.573, 11.979], [-4.122, 3.887, 12.108], [-6.623, 7.756, 12.076], [-6.738, 10.631, 12.496], [-1.358, 2.811, 12.498], [-4.074, 6.743, 12.56], [0.697, 2.69, 12.742], [-2.01, 6.524, 12.778], [-4.651, 10.487, 12.791], [-9.0, 6.354, 13.035], [-6.478, 2.471, 13.23], [0.033, 6.406, 13.225], [-3.796, 1.297, 13.369], [-6.373, 5.18, 13.418], [-8.981, 9.141, 13.467], [-1.713, 1.078, 13.6], [-4.32, 5.066, 13.788], [-6.91, 9.0, 13.772], [0.352, 0.993, 13.994], [-4.858, 8.867, 14.093], [-2.247, 4.94, 14.136], [-2.179, 7.679, 14.561], [-8.73, 3.802, 14.523], [0.46, 3.776, 14.506], [-7.958, 5.662, 14.746], [1.214, 5.651, 14.792], [-1.377, 9.538, 14.789], [-7.133, 7.491, 15.178], [2.0, 7.504, 15.137], [-4.492, 3.543, 15.195], [-4.551, 6.363, 15.425], [-7.166, 10.305, 15.411], [-1.92, 2.422, 15.331], [-3.772, 8.21, 15.846], [-10.33, 4.322, 15.801], [-1.14, 4.248, 15.817], [-9.545, 6.173, 16.025], [-0.383, 6.131, 16.089], [-2.984, 10.068, 16.066], [-6.861, 5.016, 16.515], [2.308, 5.027, 16.514], [-0.282, 8.916, 16.506], [-7.391, 8.774, 16.818], [-2.15, 0.949, 16.797], [-4.794, 4.85, 16.817], [-5.335, 8.657, 17.186], [-0.107, 0.804, 17.183], [-2.719, 4.695, 17.165], [-9.176, 3.55, 17.444], [-0.024, 3.527, 17.469], [-2.64, 7.468, 17.485], [-9.72, 7.323, 17.802], [-0.568, 7.33, 17.822], [-7.112, 3.412, 17.816], [-7.665, 7.16, 18.119], [1.499, 7.177, 18.137], [-5.046, 3.261, 18.15], [-4.958, 6.031, 18.571], [-7.577, 9.955, 18.573], [-2.352, 2.102, 18.58], [-10.728, 3.982, 18.815], [-1.587, 3.964, 18.812], [-4.219, 7.911, 18.821], [-9.943, 5.823, 19.247], [-0.784, 5.808, 19.22], [-3.405, 9.742, 19.235], [-7.346, 4.692, 19.457], [1.787, 4.701, 19.43], [-0.826, 8.617, 19.455], [-6.551, 6.536, 19.864], [2.599, 6.523, 19.877], [-3.935, 2.612, 19.879], [-0.572, 0.556, 20.099], [-3.189, 4.487, 20.072], [-5.8, 8.412, 20.117], [-9.649, 3.348, 20.569], [-0.491, 3.346, 20.567], [-3.123, 7.268, 20.559], [1.553, 3.237, 20.879], [-1.05, 7.106, 20.852], [-7.587, 3.176, 20.884], [-8.136, 6.975, 21.182], [1.031, 6.969, 21.215], [-5.52, 3.04, 21.205], [-8.054, 9.709, 21.534], [-2.804, 1.847, 21.493], [-5.425, 5.773, 21.488], [-0.738, 1.734, 21.864], [-3.355, 5.641, 21.856], [-5.996, 9.59, 21.894], [-10.433, 5.513, 22.138], [-1.294, 5.501, 22.147], [-3.928, 9.416, 22.214]]}}], "notes_on_the_results": {"notes": ["the search could add or remove atoms at the chemical potentials given, as if from a reservoir, and the interface energy includes what that gained; had the two crystals been their only source, with pure elements left over, the same cells would give 1.70 J/m², or less if those elements reacted in turn"]}, "run_times": ["structure search with the learned potential PET-MAD (252 atoms): 770 s on 16 vCPUs (Intel Xeon).", "r²SCAN relaxation in our DFT code (252 atoms): 691 s on 60 vCPUs (AMD EPYC).", "r²SCAN single point in our DFT code (252 atoms): 774 s on 60 vCPUs (Intel Xeon)."]}